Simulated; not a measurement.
{"formula": "Sr2Pd2In", "space_group": "Fdd2", "property": "plasma frequency and Fermi velocity", "method": {"name": "r²SCAN", "program": "The DFT code and BoltzTraP2 26.3.1", "known_error": "In our tests on 28 metals, its plasma frequencies missed the measured ones by 13% in the median and were mostly too high, most of all in the magnets Fe and FeSn, at 1.7 and 2.6 times the measured."}, "notes": ["BoltzTraP2 interpolated the bands from 147 irreducible k-points. The sums over the Fermi surface are at 300 K, without spin–orbit coupling. The plasma frequency is Drude's, unscreened. All electrons are taken to have one mean free path λ, which isn't calculated. Correlations that make electrons heavier are left out."], "caution": "The crystal's structure or ground state is in some doubt; see the notes after the results.", "values": {"plasma_frequency_eV": 2.17, "rms_fermi_velocity_1e5_m_per_s": 2.73, "resistivity_times_mean_free_path_1e-16_ohm_m2": 34.4, "lowest_plasma_frequency_eV": 1.64, "highest_plasma_frequency_eV": 2.57, "resistivity_times_mean_free_path_along_best_axis_1e-16_ohm_m2": 28.6, "resistivity_times_mean_free_path_along_worst_axis_1e-16_ohm_m2": 47.0}, "structure": {"cell": {"a": 10.52, "b": 16.475, "c": 6.012}, "sites": [["Sr", "16b", 0.0812, 0.2004, 0], ["Pd", "16b", 0.0798, 0.1277, 0.5026], ["In", "8a", 0, 0, 0.2533]], "relaxed_in": "r²SCAN", "starting_structure": "a guess, made by putting other elements into another crystal's structure, and relaxing or resizing it with learned potentials"}, "ground_state": {"method": "r²SCAN", "program": "dft", "energy_above_hull_meV_per_atom": 20, "magnetic_order": "none"}, "notes_on_the_results": {"notes": ["The plasma frequency is 2.57 eV along b, 2.20 along a and 1.64 along c, with a root mean square of 2.17. On their own k-mesh, these sums have 0.63 states per eV and atom at the Fermi level.", "The resistivity times λ is 28.6 × 10⁻¹⁶ Ω m² along b, 32.2 along a and 47.0 along c, with a harmonic mean of 34.4.", "The remaining notes are on the crystal's structure and ground state.", "The crystal lies 20 meV per atom above another structure of this formula, a measured one (COD 7222639) in space group C2/c."]}, "run_times": {"this_property": ["r²SCAN single point with band energies, 3 runs (10 atoms, 192 k-points): from 15 s (bands at 70 k-points) to 52 s (bands at 320 k-points) on 16 vCPUs (Intel Xeon), summing to 88 s.", "BoltzTraP2, band interpolation and Boltzmann transport, 2 runs (10 atoms, 7 bands): 3 s (70 irreducible k-points) and 3 s (147 irreducible k-points) on 4 vCPUs (Intel Xeon).", "Together these used 24 vCPU-minutes."]}}